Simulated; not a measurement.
{"formula": "RhTe6I3", "space_group": "R-3c", "property": "point defect", "of": {"defect": "Te vacancy"}, "method": {"name": "r²SCAN+rVV10 supercell at one k-point, searched from several starting structures in PBEsol, corrected for its size, and set against HSE06's band edges", "program": "VASP 6.6.1, with our DFT code for the band edges and the permittivity, and pydefect 0.10.1 for the correction", "known_error": "Seven anion vacancies' levels were 0.6 eV from measured ones on average; formation energies were 0.5 eV off for Schottky and Frenkel pairs, nearly all in halides, and a like calculation of neutral oxygen vacancies was 0.8 eV off."}, "notes": ["Charges from +2 to −2 were calculated, in a supercell of 60 atoms whose images lie 10.0 Å apart. There, at one mean-value k-point, away from Γ, VASP relaxed 18 defect structures with PBEsol, and then, with r²SCAN+rVV10, the best at each charge that the defect held. A relaxation stops, often at its first step in the second functional, once it is predicted to gain under 4 meV more in the first or 8 meV in the second, and that gain is counted. One that runs out of steps may have up to 50 meV left. The size correction (after Kumagai and Oba) uses a static permittivity of 14 to 43 by axis.", "Only the nearest neighbours are listed, so longer bonds may be left out.", "The remaining notes are on the crystal's structure and ground state.", "Without spin–orbit coupling, a narrow gap in r²SCAN+rVV10 of a compound of Sb, Te, Hg or Tl can be too wide as well as too narrow.", "With spin–orbit coupling a gap in r²SCAN+rVV10 is usually too narrow, so it needn't be nearer the real one than the gap without."], "caution": "Some of these results are doubtful; see the notes after them.", "structure": {"cell": {"a": 15.436, "c": 9.989}, "sites": [["Rh", "6a", 0, 0, 0.25], ["Te", "36f", 0.0679, 0.1635, 0.095], ["I", "18e", 0.7319, 0, 0.25]], "relaxed_in": "r²SCAN+rVV10", "starting_structure": "a calculated one from the Materials Project"}, "values": {"host_band_gap_eV": 1.43, "stable_charges": [2, 1, 0, -2], "further_charges_may_be_stable": true, "transition_levels": [{"charges": "+2/+1", "above_valence_band_eV": 0.29, "below_conduction_band_eV": 1.14}, {"charges": "+1/0", "above_valence_band_eV": 0.65, "below_conduction_band_eV": 0.78}, {"charges": "0/-2", "above_valence_band_eV": 1.26, "below_conduction_band_eV": 0.17}], "formation_energy_with_fermi_level_at_valence_band_top_eV": {"+2": 0.22, "+1": 0.51, "0": 1.16, "-1": 2.51, "-2": 3.67}, "formation_energy_with_fermi_level_in_mid_gap_eV": 1.16, "growth_for_these_energies": {"chemical_potentials_from_elements_at_0_K_eV": {"Te": 0.0}, "in_equilibrium_with": ["elemental Te", "solid Rh₃Te₈ from the Materials Project"]}, "unpaired_electrons": {"+2": 0, "+1": 1, "0": 0, "-2": 0}, "capture_of_a_carrier": {"charge_before": 1, "captures": "electron", "zero_phonon_line_eV": 0.78, "relaxation_energy_eV": 0.17, "mean_phonon_energy_meV": 13, "huang_rhys_factor": 13.3, "classical_barrier_to_nonradiative_capture_eV": 0.54, "emission_peak_if_radiative_eV": 0.61, "emission_width_at_300_K_eV": 0.22}}, "ground_state": {"method": "r²SCAN+rVV10", "program": "our DFT code", "energy_above_hull_meV_per_atom": 0, "magnetic_order": "none"}, "notes_on_the_results": {"notes": ["Aligned by the mean electrostatic potential, HSE06's valence-band top lies 0.20 eV below r²SCAN+rVV10's, and its conduction-band bottom 0.12 eV above r²SCAN+rVV10's, whose gap is 1.10 eV with the supercell's settings. These values leave out spin–orbit coupling, which narrows the ground state's gap by 0.11 eV. Unless it is said below, a deep level stays put while those edges move, so its depth changes by that edge's shift.", "The level (0/−2) takes more than one electron at once, but there the charge −1 lies 0.09 eV higher, so near that a negative U isn't shown.", "At a charge of 0, one I atom nearby moves 2.4 Å, into the empty site, and then has 1 Rh at 2.76 Å and 1 Te at 3.05 Å. At a charge of +1, with one unpaired electron and 52% of the atoms' spin on one Te, one I atom nearby moves 2.5 Å, into the empty site, and then has 1 Rh at 2.76 Å and 1 Te at 3.09 Å. At a charge of +2, one I atom nearby moves 3.0 Å, into the empty site, and then has 1 Rh at 2.74 Å and 1 Te at 3.19 Å. At a charge of −2, one Te atom nearby moves 1.0 Å, to lie between two empty sites, and then has 1 Te at 2.77 Å and 2 Rh at 2.79 to 3.06 Å.", "By these energies the crystal can't form from I₂ at 1000 K and 1 bar (−1.06 eV for I), so the growth that needs the least of that gas is taken, whether or not it is the best.", "At a charge of +1 the defect can capture an electron from the conduction-band bottom, which frees 0.78 eV. The atoms then move, by 5.2 amu^½ Å in mass-weighted distance, and give 0.17 eV to phonons, so the emission peaks at 0.61 eV. Of that relaxation, 0.06 eV is the correction for the cell's size, mostly for the ions' polarisation beyond it. The motion and its forces are only those within the cell. By the forces that set off that motion, the phonons' mean energy is 13 meV, and so the Huang–Rhys factor is 13. That makes the band 0.11 eV wide at half its height in the cold, and 0.22 eV at 300 K. The two states' parabolas cross 0.54 eV up, which is the classical barrier to capture without light. Any error in HSE06's gap passes into these energies. Stiff modes rule the phonons' mean energy, so the Huang–Rhys factor is a lower bound. In our tests in GaN, this method's emission peaks were 0.15 to 0.9 eV too low.", "That near the valence-band top, and at so high a charge, (+2/+1) may not lie in the gap at all, given the error of the correction for the cell's size. That near the conduction-band bottom, and at so high a charge, (0/−2) may not lie in the gap at all, given the error of the correction for the cell's size.", "The remaining notes are on the crystal's structure and ground state.", "The ground state's band edges weren't searched for again with spin–orbit coupling, so its gap with that may be too wide."]}, "run_times": {"this_property": ["Our DFT code, r²SCAN single point, 2 runs (20 atoms): 26 s (3×3×3 k-mesh) and 47 s (4×4×4 k-mesh) on 4 vCPUs (AMD EPYC).", "Our DFT code, r²SCAN single point with band energies, 2 runs (20 atoms, 3×3×3 k-mesh): 15 s (bands at 25 k-points) and 18 s (bands at 37 k-points) on 16 vCPUs (AMD EPYC).", "Our DFT code, r²SCAN single point with band energies (20 atoms, 3×3×3 k-mesh, bands at 4 k-points): 22 s on 4 vCPUs (Intel Xeon).", "Our DFT code, HSE06 single point with band energies (20 atoms, 3×3×3 k-mesh, bands at 5 k-points): 4.5 min on 32 vCPUs (Intel Xeon).", "Our DFT code, r²SCAN DFPT Γ-point phonons, permittivity and Born charges with their ground state (20 atoms, 32 k-points, 250-point k-mesh for the density and further k-points of its own for the field's response): 5.4 min on 16 vCPUs (AMD EPYC).", "pydefect, finite-size charge corrections, 19 runs: 2 to 4 s each on 4 vCPUs, summing to 48 s.", "Its runs, timed or not, include those on the perfect crystal, and any on an element, but not those behind its hull of competing phases."]}}